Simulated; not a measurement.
{"formula": "Ba3MgSn2O9", "space_group": "P-3m1", "property": "Mössbauer parameters", "of": {"nucleus": "119Sn"}, "method": {"name": "r²SCAN", "program": "dft", "known_error": "In our tests its isomer shifts missed 27 measured ones by 0.12 mm/s on average, and its splittings were typically a quarter off, and too large for tin(II)."}, "notes": ["The parameters are for atoms at rest. Velocities are for the γ ray of 23.87 keV. The splitting has the sign of eQVzz, for the excited level's tabulated quadrupole moment Q of −132 mb (Stone, IAEA, INDC(NDS)-0833, 2021).", "The hyperfine field rests on the calculated magnetic order, leaves out its orbital and dipolar parts, and isn't given as a value. At Sb in Pd₂MnSb it was 15% too large (Phys. Rev. C 13, OSTI 7362589).", "The isomer shift is against CaSnO₃ or SnO₂, from the density at the nucleus by a straight line that is fitted to the measured shifts of 27 sites. How well it ranks similar crystals hasn't been tested.", "Spin–orbit coupling is left out, which can move the gradients at and beside Sn. In our tests it moved some heavy elements' by next to nothing, and Bi's in Bi₂Se₃ by over half.", "The gradients are those of the magnetic state, whose order, uneven filling of the orbitals or slight distortion can give a site a gradient or an asymmetry that the structure's symmetry forbids.", "The remaining notes are on the crystal's structure and ground state.", "r²SCAN can give a metal moments that are too large, or that the real one lacks, and can choose the wrong order."], "caution": "The crystal's structure or ground state is in some doubt; see the notes after the results.", "values": {"sites": {"Sn": {"isomer_shift_mm_per_s": 0.07, "quadrupole_splitting_mm_per_s": 0.02, "Vzz_1e21_V_per_m2": -0.25, "asymmetry": 0, "Vzz_axis": "along c", "contact_hyperfine_field_T": null}}}, "structure": {"cell": {"a": 5.816, "c": 7.243}, "sites": [["Ba", "1a", 0, 0, 0], ["Ba", "2d", "1/3", "2/3", 0.3402], ["Mg", "1b", 0, 0, 0.5], ["Sn", "2d", "1/3", "2/3", 0.835], ["O", "3e", 0.5, 0, 0], ["O", "6i", 0.168, 0.832, 0.669]], "relaxed_in": "r²SCAN", "starting_structure": "a calculated one from the Alexandria database"}, "ground_state": {"method": "r²SCAN", "program": "dft", "energy_above_hull_meV_per_atom": 110, "magnetic_order": "ferromagnetic", "kind_of_order_is_decided_in_this_method": false}, "notes_on_the_results": {"notes": ["At Sn the calculation gives a contact hyperfine field of −16.7 T, counted as positive along the crystal's net spin moment.", "By Löwdin's projections, Sn's valence shell holds 0.75 s and 1.51 p electrons, of which the p orbital along the axis of Vzz holds 0.50 electrons, and the two across it 0.50 each on average. These counts move charge from anions to cations, so they compare only between sites with like neighbours, and to about 0.03 electron. In our tests an imbalance of under 0.2 electron followed the gradient poorly. In a few test crystals an s electron was worth about +3.6 mm/s of shift, and a p electron −0.4.", "The remaining notes are on the crystal's structure and ground state.", "The magnetic order is undecided, since the lowest states are too close to rank with confidence.", "The ground state's Fermi level lies about 0.4 eV below a gap of about 3.0 eV, with 2 holes between them for every 15 atoms. The crystal's carriers and moments are those of holes in its anions' p bands. A functional without exact exchange spreads such holes too far, and so can a hybrid on the same symmetric structure. A real crystal would probably trap them, on single anions or in bonds between two, and not be a magnetic metal."]}, "run_times": {"this_property": ["r²SCAN single point with electric field gradients, 2 runs (15 atoms, spin-polarised): 27 s (525 k-points) and 39 s (972 k-points) on 16 vCPUs.", "r²SCAN single point (15 atoms, 486 k-points, spin-polarised): 37 s on 16 vCPUs (AMD EPYC).", "Together these used 27 vCPU-minutes."]}}